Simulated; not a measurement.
{"formula": "Y2Rh12P7", "space_group": "P-3", "property": "electric field gradients and quadrupole couplings", "method": {"name": "r²SCAN", "program": "dft", "known_error": "In our tests on 74 crystals, 83 quadrupole couplings of various elements lay typically 10% from the measured ones, and within 25% four times in five, though small ones can be far off."}, "notes": ["The gradients are for atoms at rest. Vzz is the tensor's principal value of largest size. A site's number counts its element's sites in the structure's order."], "caution": "Some of these results are doubtful; see the notes after them.", "structure": {"cell": {"a": 9.522, "c": 3.855}, "sites": [["Y", "2d", "1/3", "2/3", 0.2492], ["Rh", "6g", 0.0675, 0.4494, 0.7495], ["Rh", "6g", 0.1093, 0.2611, 0.25], ["P", "1a", 0, 0, 0], ["P", "6g", 0.1194, 0.7141, 0.745]], "relaxed_in": "r²SCAN", "starting_structure": "a calculated one from the Materials Project"}, "values": {"sites": {"Y": {"Vzz_1e21_V_per_m2": -0.25, "asymmetry": 0.0}, "Rh1": {"Vzz_1e21_V_per_m2": -3.09, "asymmetry": 0.35}, "Rh2": {"Vzz_1e21_V_per_m2": -1.72, "asymmetry": 0.76}, "P1": {"Vzz_1e21_V_per_m2": 5.64, "asymmetry": 0.0, "Vzz_axis": "along c"}, "P2": {"Vzz_1e21_V_per_m2": 2.73, "asymmetry": 0.46, "Vzz_axis": "at 89° to its shortest bond (to Rh)"}}}, "ground_state": {"method": "r²SCAN", "program": "dft", "energy_above_hull_meV_per_atom": 19, "magnetic_order": "none"}, "notes_on_the_results": {"notes": ["By Löwdin's projections, P1's p orbital along the axis of Vzz holds 1.06 electrons, and the two across it 1.19 each on average; P2's p orbital along the axis of Vzz holds 1.17 electrons, and the two across it 1.19 each on average. These counts move charge from anions to cations, so they compare only between sites with like neighbours, and to about 0.03 electron. In our tests an imbalance of under 0.2 electron followed the gradient poorly.", "At Y, Rh1 and Rh2, a coarser mesh of k-points may change the gradient by up to a quarter, or by 0.04 × 10²¹ V/m² where it is small."]}, "run_times": {"this_property": ["r²SCAN single point with electric field gradients, 2 runs (21 atoms): 17 s (324 k-points) and 27 s (672 k-points) on 16 vCPUs (AMD EPYC).", "r²SCAN single point (21 atoms, 324 k-points): 22 s on 16 vCPUs (AMD EPYC).", "Together these used 18 vCPU-minutes."]}}